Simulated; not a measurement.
{"material": "amorphous SiO₂/largely crystalline HfO₂ with an oxide layer of 75% Tc and 25% Ba", "family": "dipole layers between amorphous silica and largely crystalline hafnia", "design": {"dopant": "Tc", "codopant": "Ba", "share": 25}, "added_cations_1e14_per_cm2": {"Ba": 1.81, "Tc": 5.44}, "method": "Learned potentials made this structure. NEP89 quenched the two films, and PET-MAD relaxed them, and then, with every mass set to 25 u, melted the middle of the stack at 5000 K, held it at 3200 K for 4.5 ps, cooled it to 1400 K in 9 ps and then to 100 K, and relaxed it. r²SCAN at 500 eV (PAW, Γ point, dipole correction) then relaxed it for up to 12 steps, towards 0.12 eV/Å. Atoms tagged 0 stayed where the potentials put them, and those tagged 2 moved as one body. The undoped stacks' and crystalline oxides' values were calculated beforehand in the DFT code, with the same PAW files. A threshold shift is the vacuum step of a blank, which is the same stack with a layer of HfO₂, less this stack's. In trials with Tc alone, no chain of bonds joined the silica to the hafnia in 8 of 11 cells. The shift of such a cell is that of two separate faces with the oxide between them, and not of a bonded gate stack.", "check_against_measurements": "This method missed its check: for six elements, differences between mean shifts were 0.32 V off, where 0.25 was allowed and predicting no change gives 0.44. That supports a large change's direction, and not its size. The other quantities are unchecked. No measured shift was compared for Ba. No measured shift was compared for Tc.", "limits": "There is no silicon channel, gate metal or fixed charge, and the layer was put at the interface by hand. The potentials have no explicit long-range electrostatics. PET-MAD's energies favour large dipoles more than r²SCAN's do, so it probably exaggerates differences between layers. The slab's free faces can set its gap. The melt's height is fixed by an assumed volume for each oxide, which the added thickness mostly repeats.", "note": "This is one small glass. Its step scatters from glass to glass by 0.6 to 1.2 V, depending on the layer, so only the mean of many is a prediction. A state's shares are as the DFT code divides it among the atoms, and another division would give other shares.", "zero_of_the_shifts": "The blank only adds HfO₂ to HfO₂, which should shift nothing, yet its vacuum step lies 0.26 ± 0.05 V from that of the stack with no layer, for an unknown cause. So the zero of these shifts is unsure by about that much, and those from the blank were mostly more negative than the measured ones.", "r2SCAN": {"vacuum_step_hafnia_less_silica_eV": -0.384, "slab_gap_eV": 1.718, "highest_filled_state_shares": {"O": 0.95, "Si": 0.0, "Hf": 0.05, "Tc": 0.0, "Ba": 0.0}, "lowest_empty_state_shares": {"O": 0.47, "Si": 0.0, "Hf": 0.01, "Tc": 0.5, "Ba": 0.02}, "threshold_shift_V": -0.383, "largest_force_left_eV_per_angstrom": 0.331, "dopants": {"Ba": {"effective_coordination_number": 6.01, "oxygen_bond_angstrom": 2.786, "share_of_its_oxygens_on_Si": 0.18, "share_of_its_oxygens_on_Hf": 0.0}, "Tc": {"effective_coordination_number": 3.94, "oxygen_bond_angstrom": 1.717, "share_of_its_oxygens_on_Si": 0.04, "share_of_its_oxygens_on_Hf": 0.25}}, "Si_O_Si_bridges": 47, "oxygens_on_one_Si": 2, "O_O_bonds": 0}, "structure_from_the_learned_potentials": {"cell_angstrom": [10.5, 10.5, 32.0], "elements": "O Si Si O O Si Si O O Si O O O O O O Si Si O O O O O Si O O O O O Si O O Si Si Si O O O O O Si O Si O O Si O Si O O O O O O Si Si Si O Si O Si O O O O O Si Si Si O O O O O Hf O O O O O Hf O Hf O Hf O O O O Hf O O O O O Hf O Hf Hf O Hf O O Hf Hf O O O O Hf O O Hf O O Hf Hf O Hf Hf O Hf Hf O O O Hf O O O O Hf O Hf O O Hf Hf O O O O O O O O Tc O Ba O O Tc Tc O O O Tc O Ba O O O O O O O O Tc O O O O O O Tc", "tags": "1000100101101101111100110000111110100111001011001001100111001011001001112222122121212212112222211222212112121122122112121111112121122112221111111111111111111111111111111111111", "positions_angstrom": [[4.36, 4.105, 9.092], [0.858, 0.258, 6.677], [0.683, 7.931, 6.329], [0.767, 7.976, 7.959], [5.207, 3.424, 11.554], [5.648, 7.048, 6.583], [1.409, 3.101, 6.742], [4.807, 5.734, 12.755], [6.904, 7.275, 5.531], [0.475, 10.308, 12.82], [10.04, 9.011, 12.55], [8.52, 2.298, 8.204], [0.457, 2.878, 10.682], [2.022, 10.252, 12.369], [2.857, 6.079, 8.049], [9.637, 3.037, 16.997], [4.513, 7.017, 11.804], [4.679, 2.857, 10.116], [9.154, 5.391, 11.952], [2.166, 9.003, 10.092], [10.346, 3.455, 6.484], [1.143, 9.414, 5.795], [0.481, 0.29, 14.37], [9.032, 9.139, 11.245], [4.306, 6.373, 5.927], [8.108, 4.556, 6.983], [7.948, 8.412, 7.616], [8.141, 2.042, 5.731], [8.44, 7.684, 11.009], [7.402, 2.473, 9.399], [5.827, 7.98, 11.82], [2.158, 4.732, 10.211], [5.942, 4.706, 12.191], [8.178, 8.204, 5.995], [6.059, 9.423, 11.14], [1.36, 10.481, 8.2], [1.685, 6.778, 5.801], [10.126, 0.836, 11.918], [6.26, 9.361, 9.557], [3.274, 7.96, 12.239], [8.206, 0.493, 6.285], [6.148, 6.028, 7.732], [9.706, 2.327, 11.528], [6.993, 0.261, 7.38], [9.022, 4.932, 14.746], [3.018, 9.365, 11.445], [1.627, 2.932, 8.329], [8.802, 3.104, 6.808], [10.004, 9.424, 9.923], [5.395, 8.51, 7.313], [6.852, 3.969, 9.234], [5.878, 1.815, 9.605], [4.169, 6.498, 10.296], [9.749, 0.4, 6.799], [2.838, 5.842, 6.454], [1.842, 3.158, 9.909], [8.244, 6.134, 10.834], [8.498, 5.879, 9.248], [6.639, 9.308, 8.048], [1.596, 1.596, 6.109], [8.741, 4.511, 13.263], [2.412, 4.269, 6.169], [4.521, 10.083, 11.301], [7.591, 9.962, 11.567], [9.667, 7.594, 5.805], [8.064, 9.692, 5.29], [3.408, 5.399, 9.404], [0.899, 9.18, 9.05], [7.376, 5.182, 8.3], [8.295, 2.293, 10.734], [9.432, 3.057, 12.947], [3.16, 2.249, 10.343], [4.642, 6.502, 24.899], [4.312, 8.252, 26.71], [3.164, 10.002, 26.284], [7.121, 4.752, 26.663], [6.726, 8.204, 16.093], [9.565, 8.255, 26.707], [7.164, 10.006, 24.704], [7.97, 0.232, 16.146], [0.5, 1.252, 25.177], [5.079, 2.95, 16.772], [5.757, 4.752, 25.185], [8.528, 1.251, 22.8], [3.167, 3.002, 26.281], [1.869, 4.758, 26.66], [6.051, 3.009, 21.166], [7.17, 6.496, 24.702], [7.292, 9.366, 18.503], [7.336, 9.992, 22.557], [4.64, 3.002, 24.891], [4.638, 10.005, 24.899], [9.891, 6.506, 24.894], [1.868, 1.252, 26.65], [9.564, 4.758, 26.71], [2.069, 10.03, 22.583], [3.298, 4.735, 22.847], [8.42, 6.503, 26.287], [5.755, 1.254, 25.188], [9.562, 1.248, 26.705], [8.418, 3.003, 26.292], [8.543, 8.26, 22.922], [1.914, 3.006, 24.697], [2.162, 3.007, 22.549], [4.757, 4.726, 21.387], [7.17, 3.003, 24.706], [5.774, 9.976, 21.166], [9.89, 3.006, 24.902], [0.743, 2.998, 21.154], [10.036, 4.802, 21.364], [9.884, 10.002, 24.889], [7.123, 8.252, 26.656], [9.968, 1.219, 21.379], [1.914, 10.0, 24.697], [1.919, 6.502, 24.697], [7.443, 3.009, 22.587], [7.455, 6.475, 22.594], [4.309, 1.257, 26.71], [4.904, 8.033, 21.26], [3.166, 6.501, 26.285], [3.551, 3.039, 21.007], [4.813, 1.353, 21.322], [2.185, 6.499, 22.529], [8.59, 4.732, 22.811], [0.793, 4.79, 23.016], [3.292, 1.162, 22.676], [0.505, 4.756, 25.183], [7.494, 2.962, 18.493], [1.871, 8.254, 26.654], [0.712, 9.981, 21.116], [0.781, 8.256, 23.059], [8.418, 10.002, 26.286], [7.121, 1.257, 26.665], [9.947, 8.26, 21.484], [6.035, 8.183, 23.008], [4.311, 4.748, 26.704], [0.504, 8.256, 25.179], [5.753, 8.254, 25.185], [0.794, 6.543, 21.092], [6.027, 1.257, 23.03], [6.039, 4.766, 23.044], [0.754, 1.238, 23.041], [8.742, 9.946, 21.054], [4.975, 1.619, 19.172], [9.361, 8.31, 16.946], [9.858, 1.477, 19.19], [9.185, 2.989, 18.656], [1.241, 0.991, 17.011], [7.342, 2.705, 15.57], [3.294, 8.412, 22.473], [7.074, 4.197, 13.244], [3.323, 6.388, 15.866], [3.26, 9.494, 18.824], [4.889, 4.51, 19.124], [9.868, 4.548, 19.152], [4.608, 5.308, 15.575], [7.844, 9.159, 16.917], [3.224, 10.43, 20.345], [0.021, 5.9, 16.509], [8.84, 6.556, 21.054], [3.185, 1.123, 15.067], [2.567, 6.042, 17.387], [6.116, 6.425, 21.062], [3.841, 8.002, 15.835], [1.773, 8.758, 18.547], [4.483, 8.293, 19.158], [3.605, 6.412, 21.04], [4.404, 3.043, 18.338], [2.003, 6.194, 14.759], [6.742, 5.626, 11.13], [2.737, 3.028, 18.138], [1.234, 3.013, 15.138], [8.777, 3.013, 20.937], [3.711, 10.398, 17.492], [1.564, 1.38, 15.41]]}, "structure_after_r2SCAN": {"cell_angstrom": [10.5, 10.5, 32.0], "elements": "O Si Si O O Si Si O O Si O O O O O O Si Si O O O O O Si O O O O O Si O O Si Si Si O O O O O Si O Si O O Si O Si O O O O O O Si Si Si O Si O Si O O O O O Si Si Si O O O O O Hf O O O O O Hf O Hf O Hf O O O O Hf O O O O O Hf O Hf Hf O Hf O O Hf Hf O O O O Hf O O Hf O O Hf Hf O Hf Hf O Hf Hf O O O Hf O O O O Hf O Hf O O Hf Hf O O O O O O O O Tc O Ba O O Tc Tc O O O Tc O Ba O O O O O O O O Tc O O O O O O Tc", "tags": "1000100101101101111100110000111110100111001011001001100111001011001001112222122121212212112222211222212112121122122112121111112121122112221111111111111111111111111111111111111", "positions_angstrom": [[4.356, 4.091, 9.075], [0.858, 0.258, 6.677], [0.683, 7.931, 6.329], [0.767, 7.976, 7.959], [5.21, 3.426, 11.546], [5.648, 7.048, 6.583], [1.409, 3.101, 6.742], [4.824, 5.715, 12.775], [6.904, 7.275, 5.531], [0.508, 10.336, 12.803], [10.081, 9.027, 12.567], [8.52, 2.298, 8.204], [0.444, 2.911, 10.658], [2.063, 10.236, 12.39], [2.857, 6.079, 8.049], [9.652, 3.118, 17.27], [4.532, 6.988, 11.808], [4.677, 2.854, 10.114], [9.162, 5.301, 11.963], [2.168, 9.004, 10.094], [10.346, 3.455, 6.484], [1.143, 9.414, 5.795], [0.48, 0.404, 14.329], [9.061, 9.103, 11.268], [4.306, 6.373, 5.927], [8.108, 4.556, 6.983], [7.948, 8.412, 7.616], [8.141, 2.042, 5.731], [8.504, 7.628, 11.083], [7.401, 2.474, 9.402], [5.848, 7.945, 11.814], [2.168, 4.738, 10.211], [5.962, 4.68, 12.226], [8.178, 8.204, 5.995], [6.082, 9.391, 11.15], [1.36, 10.481, 8.2], [1.685, 6.778, 5.801], [10.191, 0.819, 11.829], [6.291, 9.341, 9.564], [3.288, 7.932, 12.225], [8.206, 0.493, 6.285], [6.148, 6.028, 7.732], [9.718, 2.31, 11.508], [6.993, 0.261, 7.38], [9.084, 4.864, 14.757], [3.036, 9.343, 11.444], [1.627, 2.932, 8.329], [8.802, 3.104, 6.808], [10.004, 9.385, 9.92], [5.395, 8.51, 7.313], [6.852, 3.969, 9.234], [5.877, 1.815, 9.599], [4.199, 6.473, 10.295], [9.749, 0.4, 6.799], [2.838, 5.842, 6.454], [1.84, 3.167, 9.908], [8.268, 6.089, 10.865], [8.491, 5.872, 9.263], [6.639, 9.308, 8.048], [1.596, 1.596, 6.109], [8.748, 4.422, 13.286], [2.412, 4.269, 6.169], [4.544, 10.052, 11.299], [7.615, 9.919, 11.574], [9.667, 7.594, 5.805], [8.064, 9.692, 5.29], [3.419, 5.392, 9.4], [0.899, 9.18, 9.05], [7.376, 5.182, 8.3], [8.296, 2.273, 10.73], [9.462, 2.992, 12.945], [3.154, 2.257, 10.349], [4.722, 6.363, 25.233], [4.392, 8.112, 27.044], [3.243, 9.863, 26.618], [7.2, 4.613, 26.997], [7.132, 8.546, 15.195], [9.645, 8.116, 27.041], [7.243, 9.866, 25.038], [8.338, 0.442, 15.995], [0.579, 1.113, 25.511], [4.845, 2.806, 17.127], [5.836, 4.612, 25.519], [8.603, 1.119, 23.109], [3.246, 2.862, 26.615], [1.948, 4.618, 26.994], [6.106, 2.868, 21.496], [7.249, 6.357, 25.036], [7.629, 8.99, 17.871], [7.404, 9.863, 22.881], [4.719, 2.863, 25.225], [4.718, 9.866, 25.233], [9.97, 6.366, 25.228], [1.947, 1.113, 26.984], [9.644, 4.618, 27.044], [2.111, 9.894, 22.923], [3.364, 4.598, 23.17], [8.499, 6.363, 26.621], [5.834, 1.115, 25.522], [9.642, 1.109, 27.039], [8.498, 2.864, 26.626], [8.608, 8.134, 23.253], [1.994, 2.867, 25.031], [2.22, 2.862, 22.88], [4.813, 4.592, 21.719], [7.249, 2.864, 25.04], [5.841, 9.841, 21.483], [9.97, 2.867, 25.236], [0.802, 2.857, 21.484], [10.096, 4.667, 21.71], [9.964, 9.863, 25.223], [7.203, 8.113, 26.99], [10.024, 1.096, 21.678], [1.994, 9.86, 25.03], [1.998, 6.362, 25.031], [7.506, 2.88, 22.912], [7.517, 6.337, 22.926], [4.388, 1.118, 27.043], [4.966, 7.9, 21.601], [3.246, 6.362, 26.619], [3.608, 2.885, 21.348], [4.883, 1.212, 21.658], [2.247, 6.37, 22.859], [8.66, 4.598, 23.156], [0.869, 4.647, 23.346], [3.358, 1.001, 22.997], [0.585, 4.617, 25.516], [7.533, 2.966, 18.785], [1.951, 8.115, 26.988], [0.762, 9.852, 21.438], [0.844, 8.121, 23.388], [8.497, 9.862, 26.62], [7.2, 1.117, 26.998], [9.999, 8.127, 21.817], [6.098, 8.049, 23.335], [4.39, 4.609, 27.038], [0.583, 8.117, 25.513], [5.832, 8.114, 25.519], [0.858, 6.407, 21.432], [6.1, 1.12, 23.357], [6.111, 4.627, 23.372], [0.812, 1.104, 23.359], [8.779, 9.809, 21.358], [5.002, 1.479, 19.502], [9.731, 8.353, 16.171], [9.87, 1.427, 19.45], [9.23, 2.958, 18.939], [1.119, 0.822, 17.065], [7.222, 2.984, 15.944], [3.354, 8.293, 22.795], [7.084, 4.146, 13.276], [3.867, 6.057, 16.073], [3.319, 9.341, 19.129], [4.822, 4.343, 19.477], [9.939, 4.464, 19.514], [5.207, 5.048, 15.664], [8.224, 9.219, 16.307], [3.251, 10.286, 20.628], [0.368, 5.745, 16.299], [8.896, 6.421, 21.394], [3.121, 1.025, 15.221], [2.996, 5.43, 17.422], [6.172, 6.291, 21.399], [4.4, 7.618, 16.438], [1.871, 8.514, 18.884], [4.601, 8.205, 19.482], [3.666, 6.289, 21.373], [4.271, 2.867, 18.736], [2.636, 6.139, 14.856], [6.761, 5.596, 11.161], [2.595, 2.75, 18.673], [1.272, 3.032, 15.403], [8.827, 2.899, 21.253], [3.67, 10.261, 17.775], [1.51, 1.356, 15.531]]}, "run_times": ["melt and quench of 2 cells with the learned potential PET-MAD, 64 runs (175 atoms): 2,248 to 10,662 s each on 4 vCPUs (AMD EPYC, Intel Xeon).", "r²SCAN relaxation, 127 runs (175 atoms): 218 to 2,602 s each on 16 vCPUs (AMD EPYC, Intel Xeon).", "HSE06 single point, 2 runs (175 atoms): 895 to 1,028 s each on 16 vCPUs (AMD EPYC)."]}